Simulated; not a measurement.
{"material": "amorphous SiTiO₄ on Si", "family": "amorphous insulators on silicon, germanium and other cubic channels", "design": {"channel": "Si", "host": "Si", "guest": "Ti", "share": 0.5, "nitrogen": 0}, "what": "one periodic stack of amorphous SiTiO₄ and Si(001), with two interfaces", "formula": "Ti20O96Si108", "method": "A stack is periodic, with two abrupt interfaces on Si(001), and has no native oxide, interlayer, hydrogen or fixed charge. The insulator has just enough extra anions to take the electrons of the faces' cut bonds. The insulator was melted and quenched between the faces by the learned potential PET-MAD, with every mass set to 25 u, under restraints that keep the channel whole, its back bonds free of anions, the anions apart and the film unpolarised. Then r²SCAN relaxed it for up to about eight steps at one k-point, with the channel's inner planes held, and lined up the two sides by the potentials at their atoms. The insulator's edges are medians over 6 cells of the glass alone, which PET-MAD quenched and r²SCAN relaxed. They are from PBE0 with 1/ε∞ of exact exchange, in one snapshot of PET-MAD's zero-point and 300 K vibrations. The channel's edges are HSE06's at r²SCAN's lattice, with the valence edge raised as spin–orbit coupling raises r²SCAN's. The code is our DFT code, but for the channel's lattice and spin–orbit shift and the glass's ε∞, which are VASP's.", "check_against_measurements": {"summary": "This method failed its check, against internal photoemission from one group on 12 channels and photoemission from seven groups on silicon. Between channels, a change in the insulator's conduction edge over the channel's valence edge was 0.68 eV off (root mean square), where 0.5 was allowed and predicting no change gives 0.70. A change of insulator was 0.69 eV off for electrons, against 0.64, and 0.87 for holes, against 0.92. Without silica, both were about twice as far off as predicting no change. Against internal photoemission, the conduction edges of insulators other than silica lay 0.5 eV too low on silicon, on average, and 0.5 eV too high on germanium. Barriers for holes were 0.7 eV too high on average, and Al₂O₃'s and HfO₂'s on silicon 0.9 to 2.3 eV too high. Nine of the alloy channels weren't compared, SiGe among them. The channel's gap, which the barrier for electrons subtracts, is unchecked, as are the density, the permittivity and the bonds.", "properties": {}}, "caveats": ["The potential feels no long-range field, and it sets where the ions near the interface end up, and so the interface's dipole. Melting eight pairs again in r²SCAN moved their mean barriers by up to 0.7 eV, and the standard errors leave that out.", "A stack has a gap if r²SCAN gives it over 0.3 eV at its one k-point. The others are averaged in, and the mean is unsound if they are the majority.", "By our own rule, a cell is partly crystallised if its cations' strongest Bragg peak is over half a perfect crystal's. Glassy ones have 0.15 to 0.4 of it, and some lie between.", "The hybrid's gaps of these glasses can miss those of real films by about 2 eV either way. Silica's is 9.9 eV against a measured 8.9 (Afanas'ev and Stesmans, 2000)."], "against_photoemission": "This very pair wasn't compared. In the check's Si₀.₆Hf₀.₄O₂ on Si, the insulator's conduction edge over the channel's valence edge is 0.28 eV above one group's measured value, and the barrier for holes is 1.22 eV above one group's measured value. In the check's SiO₂ on Si, the insulator's conduction edge over the channel's valence edge is 0.11 eV below the median of 3 series of measurements (whose values span 0.2 eV), and the barrier for holes is 1.13 eV above the median of 5 series of measurements (whose values span 0.5 eV). In the check's TiO₂ on Si, the barrier for holes is 1.13 eV above one group's measured value. This design may miss by another amount.", "this_stack": {"electron_barrier_ev": null, "hole_barrier_ev": null, "r2scan_gap_at_one_k_point_ev": 0.036}, "mean_of_all_stacks": {"electron_barrier_ev": null, "hole_barrier_ev": null, "percent_with_a_gap": 40.0}, "partly_crystallised": false, "strongest_bragg_peak_of_the_cations": 0.247, "mean_atom_of_the_channel_faces": {"bonds_to_insulator_anions": 2.062, "bonds_to_insulator_cations": 0.0, "bonds_along_the_face": 0.0, "share_with_under_four_bonds": 0.0}, "largest_force_left_ev_angstrom": 0.069, "quench_ps": 13.8, "structure_from_learned_potential": {"lattice_angstrom": [[10.88, 0.0, 0.0], [0.0, 10.88, 0.0], [0.0, 0.0, 31.23]], "sites_fractional": [["Si", 0.0152, 0.0282, 0.4388], ["Si", 0.2307, 0.2262, 0.4371], ["Si", 0.0014, 0.5027, 0.4291], ["Si", 0.2232, 0.6922, 0.4483], ["Si", 0.4543, 0.9585, 0.4452], ["Si", 0.7791, 0.3115, 0.4391], ["Si", 0.5262, 0.52, 0.4271], ["Si", 0.73, 0.7296, 0.4308], ["Si", 0.1297, 0.3702, 0.3912], ["Si", 0.3749, 0.1176, 0.3949], ["Si", 0.1272, 0.8666, 0.402], ["Si", 0.3658, 0.6241, 0.3937], ["Si", 0.6357, 0.3795, 0.387], ["Si", 0.8711, 0.1383, 0.3973], ["Si", 0.6212, 0.8859, 0.395], ["Si", 0.8775, 0.6309, 0.3879], ["Si", 0.9983, 0.2492, 0.349], ["Si", 0.2471, 0.993, 0.3516], ["Si", 0.0071, 0.7583, 0.3496], ["Si", 0.251, 0.4984, 0.3481], ["Si", 0.5006, 0.2458, 0.3498], ["Si", 0.7505, 0.0065, 0.351], ["Si", 0.4973, 0.7538, 0.3506], ["Si", 0.7555, 0.5052, 0.3449], ["Si", 0.125, 0.125, 0.3048], ["Si", 0.375, 0.375, 0.3048], ["Si", 0.125, 0.625, 0.3048], ["Si", 0.375, 0.875, 0.3048], ["Si", 0.625, 0.125, 0.3048], ["Si", 0.875, 0.375, 0.3048], ["Si", 0.625, 0.625, 0.3048], ["Si", 0.875, 0.875, 0.3048], ["Si", 0.0, 0.0, 0.2613], ["Si", 0.25, 0.25, 0.2613], ["Si", 0.0, 0.5, 0.2613], ["Si", 0.25, 0.75, 0.2613], ["Si", 0.5, 0.0, 0.2613], ["Si", 0.75, 0.25, 0.2613], ["Si", 0.5, 0.5, 0.2613], ["Si", 0.75, 0.75, 0.2613], ["Si", 0.125, 0.375, 0.2177], ["Si", 0.375, 0.125, 0.2177], ["Si", 0.125, 0.875, 0.2177], ["Si", 0.375, 0.625, 0.2177], ["Si", 0.625, 0.375, 0.2177], ["Si", 0.875, 0.125, 0.2177], ["Si", 0.625, 0.875, 0.2177], ["Si", 0.875, 0.625, 0.2177], ["Si", 0.0, 0.25, 0.1742], ["Si", 0.25, 0.0, 0.1742], ["Si", 0.0, 0.75, 0.1742], ["Si", 0.25, 0.5, 0.1742], ["Si", 0.5, 0.25, 0.1742], ["Si", 0.75, 0.0, 0.1742], ["Si", 0.5, 0.75, 0.1742], ["Si", 0.75, 0.5, 0.1742], ["Si", 0.125, 0.125, 0.1306], ["Si", 0.375, 0.375, 0.1306], ["Si", 0.125, 0.625, 0.1306], ["Si", 0.375, 0.875, 0.1306], ["Si", 0.625, 0.125, 0.1306], ["Si", 0.875, 0.375, 0.1306], ["Si", 0.625, 0.625, 0.1306], ["Si", 0.875, 0.875, 0.1306], ["Si", 0.9977, 0.0029, 0.0864], ["Si", 0.2483, 0.2492, 0.0853], ["Si", 0.9983, 0.5003, 0.0856], ["Si", 0.2475, 0.7508, 0.0888], ["Si", 0.5023, 0.9966, 0.0891], ["Si", 0.7472, 0.2528, 0.087], ["Si", 0.4968, 0.5014, 0.0878], ["Si", 0.7512, 0.7537, 0.0856], ["Si", 0.1181, 0.3698, 0.0407], ["Si", 0.3754, 0.113, 0.0459], ["Si", 0.1259, 0.8752, 0.0449], ["Si", 0.3632, 0.6184, 0.0461], ["Si", 0.6179, 0.3806, 0.0431], ["Si", 0.8664, 0.1228, 0.0447], ["Si", 0.6271, 0.8818, 0.0429], ["Si", 0.8773, 0.6346, 0.0409], ["Si", 0.9643, 0.2638, 0.9998], ["Si", 0.2773, 0.9638, 0.0015], ["Si", 0.0248, 0.7416, 0.9983], ["Si", 0.2172, 0.5225, 0.9991], ["Si", 0.5098, 0.2276, 0.0053], ["Si", 0.6733, 0.0135, 0.9832], ["Si", 0.4807, 0.7573, 0.008], ["Si", 0.7688, 0.4865, 0.002], ["O", 0.6475, 0.4707, 0.5377], ["O", 0.4924, 0.4547, 0.4728], ["O", 0.3069, 0.2777, 0.7451], ["O", 0.3762, 0.8537, 0.9917], ["O", 0.8731, 0.5162, 0.7528], ["O", 0.9714, 0.9604, 0.5685], ["Si", 0.3879, 0.6695, 0.6265], ["O", 0.1108, 0.7082, 0.7281], ["O", 0.1513, 0.5643, 0.8667], ["O", 0.6718, 0.6241, 0.8059], ["O", 0.6312, 0.9333, 0.8667], ["Ti", 0.4004, 0.3773, 0.9293], ["O", 0.4796, 0.2954, 0.5319], ["O", 0.4157, 0.5302, 0.8914], ["O", 0.7448, 0.933, 0.6595], ["O", 0.1413, 0.0002, 0.6247], ["O", 0.531, 0.3382, 0.7151], ["O", 0.0816, 0.175, 0.6899], ["O", 0.4284, 0.9057, 0.55], ["Ti", 0.0167, 0.8277, 0.7579], ["O", 0.8653, 0.1517, 0.5414], ["Ti", 0.4381, 0.4432, 0.7454], ["O", 0.5681, 0.3812, 0.9406], ["O", 0.7604, 0.0483, 0.8009], ["O", 0.6283, 0.6228, 0.44], ["O", 0.8154, 0.5707, 0.6199], ["O", 0.9923, 0.2165, 0.9508], ["O", 0.3959, 0.2866, 0.8787], ["O", 0.8723, 0.383, 0.9934], ["O", 0.6226, 0.1637, 0.8729], ["Si", 0.9337, 0.2573, 0.9049], ["O", 0.9225, 0.237, 0.7699], ["Si", 0.1353, 0.3813, 0.592], ["O", 0.7577, 0.7714, 0.9456], ["Ti", 0.1335, 0.0051, 0.8219], ["Si", 0.8589, 0.8754, 0.9332], ["O", 0.639, 0.425, 0.8639], ["Si", 0.5786, 0.3769, 0.5056], ["O", 0.1704, 0.9512, 0.7045], ["O", 0.2286, 0.1324, 0.8077], ["Ti", 0.9737, 0.6398, 0.5949], ["Si", 0.8963, 0.2169, 0.5871], ["O", 0.3688, 0.9925, 0.8833], ["O", 0.6392, 0.1584, 0.9905], ["Ti", 0.5224, 0.2891, 0.8433], ["O", 0.7949, 0.7562, 0.4765], ["Ti", 0.1639, 0.5802, 0.6936], ["O", 0.6851, 0.2969, 0.4806], ["Si", 0.3441, 0.1619, 0.7754], ["O", 0.7907, 0.1212, 0.7085], ["Ti", 0.2107, 0.292, 0.6902], ["O", 0.0142, 0.586, 0.6586], ["Si", 0.8864, 0.0075, 0.5302], ["O", 0.5032, 0.6986, 0.6566], ["O", 0.0816, 0.4225, 0.8044], ["O", 0.3495, 0.0115, 0.4801], ["Ti", 0.9857, 0.3867, 0.7596], ["O", 0.0362, 0.2685, 0.5889], ["O", 0.0323, 0.3527, 0.8842], ["O", 0.1866, 0.8671, 0.7904], ["O", 0.5824, 0.4256, 0.6277], ["O", 0.2983, 0.4952, 0.7153], ["O", 0.1332, 0.9619, 0.877], ["Si", 0.169, 0.0656, 0.6698], ["O", 0.2275, 0.9927, 0.9531], ["Si", 0.6875, 0.4117, 0.913], ["O", 0.8018, 0.6994, 0.6911], ["Ti", 0.6352, 0.3227, 0.6705], ["Si", 0.332, 0.2699, 0.5306], ["O", 0.9502, 0.99, 0.4839], ["O", 0.4702, 0.1895, 0.8006], ["O", 0.6188, 0.6627, 0.8864], ["Ti", 0.2993, 0.6408, 0.8756], ["O", 0.2733, 0.7807, 0.9069], ["O", 0.4795, 0.4345, 0.8047], ["Ti", 0.8327, 0.6048, 0.8023], ["O", 0.3032, 0.7114, 0.4916], ["O", 0.8046, 0.9984, 0.9575], ["O", 0.9824, 0.8206, 0.9556], ["O", 0.9078, 0.5304, 0.8475], ["Si", 0.7618, 0.0829, 0.6593], ["O", 0.3698, 0.0312, 0.7511], ["Si", 0.046, 0.469, 0.8525], ["O", 0.8944, 0.4078, 0.4515], ["Ti", 0.5292, 0.0269, 0.8947], ["O", 0.6232, 0.8156, 0.7202], ["O", 0.0794, 0.416, 0.7133], ["O", 0.1941, 0.3875, 0.6403], ["O", 0.7311, 0.5348, 0.9463], ["O", 0.0788, 0.7705, 0.5992], ["O", 0.8006, 0.3302, 0.5904], ["Si", 0.7587, 0.7746, 0.5266], ["O", 0.2766, 0.4647, 0.9561], ["Si", 0.656, 0.6719, 0.935], ["O", 0.8699, 0.123, 0.6265], ["O", 0.4009, 0.6657, 0.5772], ["Si", 0.7594, 0.8392, 0.6998], ["O", 0.8053, 0.3279, 0.9146], ["O", 0.9311, 0.7418, 0.794], ["O", 0.8665, 0.7033, 0.5539], ["Si", 0.5151, 0.7167, 0.7097], ["O", 0.3149, 0.1332, 0.5503], ["O", 0.5269, 0.5839, 0.7316], ["Ti", 0.8656, 0.0845, 0.7586], ["O", 0.3865, 0.7779, 0.7237], ["O", 0.5644, 0.9777, 0.9488], ["O", 0.7815, 0.3988, 0.6824], ["Si", 0.3209, 0.9953, 0.5317], ["Si", 0.1006, 0.9124, 0.5852], ["O", 0.4978, 0.8363, 0.4709], ["O", 0.4055, 0.2494, 0.968], ["O", 0.2494, 0.3619, 0.5592], ["Ti", 0.8598, 0.5487, 0.6791], ["Ti", 0.7063, 0.463, 0.5915], ["O", 0.062, 0.5074, 0.5782], ["O", 0.7637, 0.9242, 0.5332], ["O", 0.1947, 0.9271, 0.5453], ["O", 0.2615, 0.6519, 0.65], ["O", 0.1195, 0.6307, 0.984], ["Ti", 0.2855, 0.8943, 0.7419], ["O", 0.121, 0.1304, 0.4504], ["O", 0.5432, 0.6814, 0.9678], ["O", 0.2852, 0.2819, 0.4814], ["O", 0.4007, 0.6748, 0.83], ["O", 0.9999, 0.9952, 0.786], ["Ti", 0.538, 0.5809, 0.8415], ["Ti", 0.7704, 0.0362, 0.8583], ["O", 0.6196, 0.7287, 0.5364], ["O", 0.8717, 0.8969, 0.7293], ["O", 0.2907, 0.1542, 0.6676], ["O", 0.8653, 0.9075, 0.8831], ["Ti", 0.4548, 0.7592, 0.524], ["Si", 0.2522, 0.9285, 0.907], ["O", 0.6411, 0.1654, 0.6489], ["O", 0.1042, 0.5949, 0.4543], ["O", 0.8977, 0.1483, 0.8726]]}, "structure_after_r2scan": {"lattice_angstrom": [[10.88, 0.0, 0.0], [0.0, 10.88, 0.0], [0.0, 0.0, 31.23]], "sites_fractional": [["Si", 0.0182, 0.0221, 0.4372], ["Si", 0.2335, 0.2162, 0.4362], ["Si", 0.0025, 0.4959, 0.4278], ["Si", 0.2206, 0.6846, 0.447], ["Si", 0.4637, 0.9542, 0.4415], ["Si", 0.7826, 0.3066, 0.4366], ["Si", 0.5293, 0.5157, 0.426], ["Si", 0.7376, 0.7199, 0.4286], ["Si", 0.1339, 0.3645, 0.3916], ["Si", 0.3741, 0.1078, 0.393], ["Si", 0.127, 0.8609, 0.4015], ["Si", 0.3669, 0.6202, 0.3937], ["Si", 0.6355, 0.3739, 0.386], ["Si", 0.8748, 0.1352, 0.3968], ["Si", 0.6307, 0.8824, 0.3956], ["Si", 0.8808, 0.6228, 0.3856], ["Si", 0.9994, 0.249, 0.3487], ["Si", 0.2434, 0.9891, 0.3504], ["Si", 0.0064, 0.7561, 0.3486], ["Si", 0.2507, 0.4966, 0.348], ["Si", 0.4982, 0.2422, 0.3493], ["Si", 0.7522, 0.0063, 0.3505], ["Si", 0.4978, 0.7541, 0.3511], ["Si", 0.7528, 0.5017, 0.3441], ["Si", 0.125, 0.125, 0.3048], ["Si", 0.375, 0.375, 0.3048], ["Si", 0.125, 0.625, 0.3048], ["Si", 0.375, 0.875, 0.3048], ["Si", 0.625, 0.125, 0.3048], ["Si", 0.875, 0.375, 0.3048], ["Si", 0.625, 0.625, 0.3048], ["Si", 0.875, 0.875, 0.3048], ["Si", 0.0, 0.0, 0.2613], ["Si", 0.25, 0.25, 0.2613], ["Si", 0.0, 0.5, 0.2613], ["Si", 0.25, 0.75, 0.2613], ["Si", 0.5, 0.0, 0.2613], ["Si", 0.75, 0.25, 0.2613], ["Si", 0.5, 0.5, 0.2613], ["Si", 0.75, 0.75, 0.2613], ["Si", 0.125, 0.375, 0.2177], ["Si", 0.375, 0.125, 0.2177], ["Si", 0.125, 0.875, 0.2177], ["Si", 0.375, 0.625, 0.2177], ["Si", 0.625, 0.375, 0.2177], ["Si", 0.875, 0.125, 0.2177], ["Si", 0.625, 0.875, 0.2177], ["Si", 0.875, 0.625, 0.2177], ["Si", 0.0, 0.25, 0.1742], ["Si", 0.25, 0.0, 0.1742], ["Si", 0.0, 0.75, 0.1742], ["Si", 0.25, 0.5, 0.1742], ["Si", 0.5, 0.25, 0.1742], ["Si", 0.75, 0.0, 0.1742], ["Si", 0.5, 0.75, 0.1742], ["Si", 0.75, 0.5, 0.1742], ["Si", 0.125, 0.125, 0.1306], ["Si", 0.375, 0.375, 0.1306], ["Si", 0.125, 0.625, 0.1306], ["Si", 0.375, 0.875, 0.1306], ["Si", 0.625, 0.125, 0.1306], ["Si", 0.875, 0.375, 0.1306], ["Si", 0.625, 0.625, 0.1306], ["Si", 0.875, 0.875, 0.1306], ["Si", 0.9966, 0.0044, 0.0862], ["Si", 0.2483, 0.2499, 0.0852], ["Si", 0.9983, 0.501, 0.0855], ["Si", 0.2472, 0.7518, 0.0886], ["Si", 0.501, 0.9983, 0.0883], ["Si", 0.7467, 0.2535, 0.0866], ["Si", 0.4957, 0.5026, 0.0879], ["Si", 0.7505, 0.7558, 0.0855], ["Si", 0.1194, 0.3717, 0.0402], ["Si", 0.3737, 0.1153, 0.0444], ["Si", 0.1263, 0.8779, 0.0444], ["Si", 0.3646, 0.6208, 0.0458], ["Si", 0.6158, 0.3822, 0.043], ["Si", 0.8622, 0.1202, 0.0433], ["Si", 0.6272, 0.8837, 0.0421], ["Si", 0.8783, 0.6378, 0.0409], ["Si", 0.9636, 0.2662, 0.0007], ["Si", 0.2786, 0.9637, 0.0003], ["Si", 0.0281, 0.7414, 0.9984], ["Si", 0.2208, 0.5246, 0.9995], ["Si", 0.5105, 0.2296, 0.0039], ["Si", 0.6806, 0.0176, 0.9842], ["Si", 0.4821, 0.7596, 0.008], ["Si", 0.7692, 0.4881, 0.0032], ["O", 0.6562, 0.4624, 0.5355], ["O", 0.4974, 0.45, 0.4721], ["O", 0.2981, 0.2568, 0.7369], ["O", 0.3791, 0.8557, 0.9902], ["O", 0.8877, 0.5099, 0.7494], ["O", 0.9789, 0.9463, 0.5652], ["Si", 0.3991, 0.6561, 0.6218], ["O", 0.1205, 0.6899, 0.7238], ["O", 0.1591, 0.5661, 0.8635], ["O", 0.6848, 0.6299, 0.8043], ["O", 0.6405, 0.9381, 0.8653], ["Ti", 0.4012, 0.3799, 0.9273], ["O", 0.49, 0.2845, 0.5299], ["O", 0.4191, 0.5321, 0.8888], ["O", 0.7645, 0.9314, 0.6541], ["O", 0.1506, 0.9653, 0.6214], ["O", 0.5336, 0.3354, 0.7115], ["O", 0.0824, 0.1444, 0.6842], ["O", 0.4329, 0.8883, 0.547], ["Ti", 0.0382, 0.8248, 0.7529], ["O", 0.8669, 0.1369, 0.5391], ["Ti", 0.4636, 0.4581, 0.7422], ["O", 0.568, 0.3898, 0.9392], ["O", 0.7798, 0.0459, 0.799], ["O", 0.6326, 0.6173, 0.439], ["O", 0.8208, 0.5661, 0.6181], ["O", 0.993, 0.2223, 0.9511], ["O", 0.4024, 0.2922, 0.8749], ["O", 0.8703, 0.3842, 0.9931], ["O", 0.6255, 0.1688, 0.8693], ["Si", 0.9358, 0.2642, 0.9053], ["O", 0.9394, 0.2313, 0.7652], ["Si", 0.1448, 0.3655, 0.5882], ["O", 0.7603, 0.776, 0.9449], ["Ti", 0.1497, 0.9946, 0.8182], ["Si", 0.8636, 0.8782, 0.9332], ["O", 0.6436, 0.4302, 0.8627], ["Si", 0.5851, 0.3693, 0.5033], ["O", 0.18, 0.9288, 0.7027], ["O", 0.2456, 0.1219, 0.8047], ["Ti", 0.9821, 0.6228, 0.5907], ["Si", 0.9067, 0.2082, 0.5826], ["O", 0.377, 0.9939, 0.8825], ["O", 0.6405, 0.1628, 0.9892], ["Ti", 0.5288, 0.2929, 0.8402], ["O", 0.8052, 0.7454, 0.474], ["Ti", 0.178, 0.5652, 0.6922], ["O", 0.6904, 0.2886, 0.4786], ["Si", 0.3531, 0.1567, 0.77], ["O", 0.7981, 0.1176, 0.706], ["Ti", 0.2083, 0.261, 0.6847], ["O", 0.0231, 0.5705, 0.6542], ["Si", 0.8893, 0.9929, 0.5278], ["O", 0.5132, 0.6993, 0.6506], ["O", 0.0925, 0.4145, 0.8036], ["O", 0.3743, 0.0163, 0.4797], ["Ti", 0.0012, 0.3814, 0.7573], ["O", 0.05, 0.2499, 0.5823], ["O", 0.0349, 0.3589, 0.8842], ["O", 0.208, 0.8577, 0.7873], ["O", 0.593, 0.4165, 0.6242], ["O", 0.3171, 0.5078, 0.7216], ["O", 0.1421, 0.9576, 0.8739], ["Si", 0.174, 0.0356, 0.6653], ["O", 0.2302, 0.9919, 0.9514], ["Si", 0.689, 0.418, 0.9124], ["O", 0.8248, 0.7007, 0.6876], ["Ti", 0.6431, 0.3179, 0.6683], ["Si", 0.3432, 0.2575, 0.529], ["O", 0.9499, 0.9781, 0.4811], ["O", 0.4748, 0.2027, 0.7945], ["O", 0.6243, 0.6638, 0.8866], ["Ti", 0.308, 0.6435, 0.8721], ["O", 0.2829, 0.7808, 0.9051], ["O", 0.4964, 0.4454, 0.8014], ["Ti", 0.8461, 0.6074, 0.7974], ["O", 0.2961, 0.6977, 0.4918], ["O", 0.8098, 0.0016, 0.9567], ["O", 0.9858, 0.8204, 0.9556], ["O", 0.9174, 0.5328, 0.8431], ["Si", 0.7741, 0.0814, 0.6563], ["O", 0.3883, 0.0259, 0.7468], ["Si", 0.0535, 0.4696, 0.8503], ["O", 0.8947, 0.4045, 0.4507], ["Ti", 0.5372, 0.0314, 0.8936], ["O", 0.6395, 0.8188, 0.7131], ["O", 0.0992, 0.4028, 0.7112], ["O", 0.1975, 0.3682, 0.6374], ["O", 0.7338, 0.5387, 0.947], ["O", 0.0918, 0.7493, 0.5898], ["O", 0.8186, 0.3277, 0.5861], ["Si", 0.7626, 0.7593, 0.5236], ["O", 0.2831, 0.4681, 0.9562], ["Si", 0.6594, 0.6756, 0.9355], ["O", 0.8826, 0.1227, 0.6241], ["O", 0.4109, 0.6465, 0.5728], ["Si", 0.7788, 0.8396, 0.6949], ["O", 0.8066, 0.3344, 0.914], ["O", 0.9454, 0.7401, 0.7889], ["O", 0.8678, 0.6832, 0.5509], ["Si", 0.5349, 0.7172, 0.703], ["O", 0.3277, 0.1224, 0.5506], ["O", 0.5629, 0.5842, 0.7234], ["Ti", 0.8808, 0.0763, 0.755], ["O", 0.4063, 0.7676, 0.7215], ["O", 0.5731, 0.984, 0.9474], ["O", 0.789, 0.3934, 0.6798], ["Si", 0.3341, 0.9875, 0.5293], ["Si", 0.1096, 0.8938, 0.5782], ["O", 0.4798, 0.8202, 0.4648], ["O", 0.4113, 0.2492, 0.9645], ["O", 0.2638, 0.352, 0.5578], ["Ti", 0.8702, 0.5443, 0.676], ["Ti", 0.7174, 0.4557, 0.5884], ["O", 0.067, 0.4883, 0.5743], ["O", 0.7685, 0.908, 0.5325], ["O", 0.202, 0.9228, 0.5389], ["O", 0.2773, 0.6309, 0.6471], ["O", 0.1226, 0.6314, 0.9834], ["Ti", 0.3065, 0.886, 0.7395], ["O", 0.124, 0.1219, 0.4515], ["O", 0.5451, 0.6849, 0.9674], ["O", 0.2917, 0.2699, 0.4806], ["O", 0.4127, 0.6798, 0.8278], ["O", 0.0214, 0.9936, 0.7797], ["Ti", 0.5514, 0.5868, 0.8396], ["Ti", 0.7814, 0.0366, 0.8569], ["O", 0.6218, 0.7164, 0.5303], ["O", 0.8859, 0.8991, 0.7256], ["O", 0.2927, 0.1264, 0.662], ["O", 0.8742, 0.9103, 0.8829], ["Ti", 0.4545, 0.7439, 0.5184], ["Si", 0.2595, 0.9285, 0.9054], ["O", 0.6524, 0.1622, 0.6456], ["O", 0.1001, 0.5898, 0.4539], ["O", 0.899, 0.1545, 0.873]]}, "definitions": "The barrier for holes is the channel's valence edge less the insulator's, and that for electrons is the insulator's conduction edge less the channel's. By our own rule, the glass's valence edge passes over one filled level for every 20 anions, which in oxides usually puts it 0.2 to 0.7 eV under the highest, and with nitrogen can put it further. Its conduction edge passes over up to as many empty levels that are spread over fewer than ten atoms.", "notes_on_the_results": {"why_null": "Most of this design's stacks have no gap, so charge can cross their interfaces and pin the line-up. The mean barriers are left null, as are those of each stack with no gap."}, "run_times": ["r²SCAN and HSE06 on the channel's crystal in our DFT code (8 atoms): 26 s on 16 vCPUs (Intel Xeon).", "melt, quench and vibrations of the glass with PET-MAD, 6 runs (108 atoms): 1,523 to 1,794 s each on 4 vCPUs (AMD EPYC).", "r²SCAN relaxation of the glass in our DFT code, 6 runs (108 atoms): 120 to 545 s each on 16 vCPUs (AMD EPYC, Intel Xeon).", "levels of the glass in our DFT code, once with HSE06 and twice with dielectric-dependent PBE0, 6 runs (108 atoms): 301 to 599 s each on 16 vCPUs (AMD EPYC, Intel Xeon).", "melt and quench of the insulator on the channel with PET-MAD, 10 runs (224 atoms): 562 to 3,390 s each on 16 vCPUs (AMD EPYC, Intel Xeon).", "r²SCAN relaxation of the stack in our DFT code, 10 runs (224 atoms): 168 to 427 s each on 16 vCPUs (AMD EPYC, Intel Xeon)."]}